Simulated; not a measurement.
{"formula": "CuP2", "space_group": "P2_1/c", "property": "a U for most anions' p and metals' d shells, and the gap", "method": {"name": "ACBN0, starting from the crystal as relaxed in r²SCAN", "program": "Octopus 16.4; Quantum ESPRESSO 7.5", "run_in": "PBEsol+U by ACBN0", "as_run": ["Octopus calculated a U, less its J, for each shell below, from its own orbitals and occupations by ACBN0, self-consistently in PBEsol, without spin or spin–orbit coupling and with no atom moved."], "by_quantity": ["band gap: PBEsol with ACBN0's U's"], "in_general": "ACBN0 gives most anions' p shells and most metals' filled or filling d shells a U, from their Hartree–Fock energy, self-consistently in PBEsol without spin–orbit coupling. Its orbitals aren't orthogonalised, which can change gaps by 1 eV. A magnet starts from its ground state's order, and its orbitals' states aren't searched. On 67 crystals, four magnetic, our tests missed measured gaps by 0.5 eV on average, and by up to 2.4. Octopus calculates the U's and the bands, and Quantum ESPRESSO checks the gap with the same U's. Our own scripts read the gaps from them."}, "notes": ["Octopus calculated a U, less its J, for each shell below, from its own orbitals and occupations by ACBN0, self-consistently in PBEsol, without spin or spin–orbit coupling and with no atom moved.", "The band edges were sought on the k-mesh, and at the ground state's own edges and nearest valleys."], "values": {"band_gap_by_ACBN0_in_eV": 1.09, "mean_U_of_the_most_electronegative_anion's_p_shell_by_ACBN0_in_eV": 2.8}, "structure": {"cell": {"a": 5.769, "b": 4.793, "c": 7.506, "beta": 112.53}, "sites": [["Cu", "4e", 0.1459, 0.0398, 0.42], ["P", "4e", 0.2448, 0.7202, 0.6996], ["P", "4e", 0.4072, 0.1164, 0.0807]], "relaxed_in": "r²SCAN", "starting_structure": "a measured one from the Crystallography Open Database"}, "notes_on_the_results": {"notes": ["Hubbard U: Cu 3d 8.19, P1 3p 2.57 and P2 3p 3.01 eV. No other shell gets one. A state counts towards a U by its share on that shell, so the U is smaller, often by half, where the shell's band mixes with another.", "Band gap: those U's give 1.09 eV (Quantum ESPRESSO, which checks it, gives 1.10 eV). It is direct. In plain PBEsol, on the same structure, the gap is 0.75 eV."]}, "run_times": {"this_calculation": ["Octopus, PBEsol ACBN0 self-consistent DFT+U ground state with a second run without U (12 atoms, 32 k-points, 28×34×44 real-space grid): 26 min on 16 vCPUs (AMD EPYC)."]}}